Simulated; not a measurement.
{"step": "Al(N(CH3)2)(iPr-amd)* → Al(iPr-amd)* + N(CH3)2*", "abbreviations": {"iPr-amd": "N,N'-diisopropylacetamidinate, C8H17N2"}, "face": "η₂-CuAl(001)", "about": "Part of a network of reactions for the thermal atomic layer deposition of CuAl on itself. The slab was cut from the crystal at rev-vdW-DF2's lattice (a = 12.064, b = 4.085, c = 6.914 Å), and is 11.3 Å thick, with its lowest 70% of atoms held and Al and Cu outermost. That cell is monoclinic, with β = 124.9°. In rev-vdW-DF2 it had the lowest surface energy of 43 endings of 6 low-index faces that aren't polar, each in its smallest cell, at chemical potentials midway between those of the film's equilibria with its two neighbouring solids. In rev-vdW-DF2's tests of this slab with Cl, CO and an adatom, a finer k-mesh than the energies' moved an energy of adsorption by up to 0.02 eV (1.6%), a wider cell (where the site was the same) by 0.01 eV (1.1%), and more held layers by 0.05 eV (3.6%), where the percentages are of those energies' mean size. The film is taken to be this form of the crystal, though it may grow in another, or be amorphous.", "method": "Plane-wave PAW DFT in our DFT code. rev-vdW-DF2 made the structures and vibrations, from starts that learned potentials proposed, and r²SCAN+rVV10, optB88-vdW and RPBE are single points on those structures. optB88-vdW is close kin to rev-vdW-DF2, so their agreement shows little, and RPBE has no dispersion, so it binds large fragments too weakly. A star marks what is adsorbed. Each fragment is alone in its cell on a clean face, where a film that grows is crowded and rough. Energies are electronic, with no zero-point energy unless they say so. The slab is Al72Cu66, with its lowest 96 atoms held, in a cell of 1.48 nm² by 30 Å, with a dipole correction. Its k-mesh is 2×2 shifted for structures and 3×3 shifted for energies, which are extrapolated from a Gaussian smearing of 0.2 eV. Each energy had a search for lower electronic states. rev-vdW-DF2's also tested for a magnet, and the other methods have spin only where it found one. Wavenumbers are with the slab held still, so by the reduced mass the stretch of a bond to one of its atoms is too low, by up to about half where that atom is much the lighter. Reactants and products are each at their lowest found, and apart, from runs that aren't among those timed here. Atoms count as bonded within 1.22 times the sum of their covalent radii plus 0.1 Å, and hollows of different stacking aren't told apart.", "search": "The learned potential PET-MAD began 18 scans and 40 guesses with the bonds half made, and refined the lowest, which it also tried at 24 other places. Another learned potential climbed from 32 copies of the lowest tops. DFT tried 3 of the lowest paths, and a lower one may exist. Moves between sites and conformers are taken to be faster than the step. One calculator jumped between all these structures, which is the likely cause of any warning on its trajectory's energy.", "known_errors": ["Against 15 barriers of small molecules on Ru, Rh, Ir and NiAl, derived from measurements (three are those of functionals that match molecular beams, one of them RPBE), the mean absolute error was 0.41 eV (46% of the mean size) in rev-vdW-DF2, 0.50 (55%) in r²SCAN+rVV10, 0.35 (39%) in optB88-vdW and 0.16 (18%) in RPBE. On average rev-vdW-DF2 put the 7 from the gas 0.56 eV (77%) too low, the 5 splittings on the surface 0.29 eV (31%) too low and the 3 recombinations 0.28 eV (22%) too high. In rev-vdW-DF2, 29 differences between them of over 0.2 eV (0.87 on average) were 58% off, and 86% had the right sign. So rev-vdW-DF2 missed our pass mark (0.2 eV and 25%, with differences under 50% off and 85% right in sign). RPBE met it. Trends between faces are barely tested. No measured case had a halogen, a precursor or a large ligand, or was on Mo or a silicide.", "In all 26 whole reactions that were checked against tabulated enthalpies (of metal halides, carbonyls and RuO₄), all four methods put the way from the gaseous precursor to the film too far uphill, by a mean 1.6 to 1.9 eV a molecule (47% to 57% of the mean size). Their spread doesn't show this error, and how it's shared among the steps is unknown.", "A random 162 steps were searched again on PET-MAD alone, about three times as hard and from another seed. In rev-vdW-DF2 its top was over 0.1 eV lower (about 14% of a typical barrier) in 24, and that much higher in 11. Only 10 of the lower ones were converged saddles that lead to the products, and those were at most 0.5 eV lower.", "As a test of the program alone, VASP made r²SCAN+rVV10 single points on the same structures for 1099 steps of smaller fragments without spin. Its barriers differed from our DFT code's by a mean 0.004 eV (0.6% of their mean size), and by at most 0.03."], "outcome": "The top is a saddle that was converged on DFT's forces, with a negative curvature along its mode. DFT relaxations from its two sides gave the structures before and after it. Those could stop at 0.05 eV/Å, so either may be a shelf and no true minimum.", "top_above_the_reactants_eV": {"rev-vdW-DF2": 1.05, "r²SCAN+rVV10": 1.29, "optB88-vdW": 1.02, "RPBE": 0.85, "range": "0.44 eV, 42% of their mean size (0.27 eV without RPBE)"}, "reaction_energy_eV": {"rev-vdW-DF2": 0.46, "r²SCAN+rVV10": 0.75, "optB88-vdW": 0.46, "RPBE": 0.66, "range": "0.29 eV, 50% of their mean size (0.29 eV without RPBE)", "signs": "agree"}, "rates": {"about": "By transition-state theory, at kT/h over the highest in free energy of the top and the two sides, with no tunnelling, diffusion or count of equivalent paths. Where two fragments meet, a constant is per site, and is to be multiplied by both coverages. The adsorbate's atoms vibrate harmonically on a rigid slab, with imaginary modes and those under 50 cm⁻¹ raised to that, which understates the entropy of what is loosely bound.", "°C": [200, 300, 400], "forward": {"rev-vdW-DF2_zero_point_change_to_the_top_eV": -0.07, "rev-vdW-DF2_prefactor_over_the_top_at_300_°C_per_s": "6.9e+13", "log10_rate_constant_per_s": {"rev-vdW-DF2": [3.2, 5.2, 6.5], "r²SCAN+rVV10": [0.7, 3.1, 4.7], "optB88-vdW": [3.6, 5.5, 6.8], "RPBE": [5.5, 7.0, 8.1], "range": [4.8, 3.9, 3.4], "range_without_RPBE": [2.9, 2.4, 2.1]}}, "backward": {"rev-vdW-DF2_zero_point_change_to_the_top_eV": -0.02, "rev-vdW-DF2_prefactor_over_the_top_at_300_°C_per_s": "7.7e+13", "log10_rate_constant_per_s": {"rev-vdW-DF2": [7.7, 8.8, 9.6], "r²SCAN+rVV10": [8.3, 9.3, 10.0], "optB88-vdW": [8.1, 9.2, 9.9], "RPBE": [12.1, 12.5, 12.7], "range": [4.4, 3.7, 3.1], "range_without_RPBE": [0.6, 0.5, 0.4]}}}, "in_rev-vdW-DF2": {"apart": {"Al(N(CH3)2)(iPr-amd)*": "Al to 1 Al and 1 Cu; N to 1 Al", "Al(iPr-amd)*": "Al to 3 Al and 2 Cu; N to 1 Al", "N(CH3)2*": "N to 2 Al"}, "along_the_path": {"before": {"eV_against_the_top_on_the_structures_mesh": -0.96, "parting_Al1–N33_Å": 1.97, "bonded": "Al to 2 Al and 1 Cu; N to 1 Al"}, "top": {"eV_against_the_top_on_the_structures_mesh": 0.0, "parting_Al1–N33_Å": 3.26, "bonded": "Al to 2 Al and 1 Cu; N to 1 Al"}, "after": {"eV_against_the_top_on_the_structures_mesh": -0.07, "parting_Al1–N33_Å": 4.28, "bonded": "Al to 2 Al and 1 Cu; N to 1 Al"}}, "at_the_top": {"bonds_to_the_slab_Å": {"Al1–Cu(s)": [2.3], "Al1–Al(s)": [2.76, 3.15], "N33–Al(s)": [1.87]}, "own_bonds_Å": {"Al1–C6": 2.35, "C2–C6": 1.5, "Al1–N7": 1.92, "C6–N7": 1.34, "N7–C8": 1.46, "C8–C10": 1.53, "C8–C14": 1.53, "Al1–N18": 1.93, "C6–N18": 1.35, "N18–C19": 1.46, "C19–C21": 1.53, "C19–C25": 1.53, "C29–N33": 1.45, "N33–C34": 1.45}, "bader_charge_e": -0.04, "bader_charges_e": {"Al1": 1.69, "C2": 0.02, "C6": 0.96, "N7": -1.38, "C8": 0.38, "C10": 0.02, "C14": 0.02, "N18": -1.35, "C19": 0.39, "C21": 0.02, "C25": 0.02, "C29": 0.34, "N33": -1.36, "C34": 0.34}, "work_function_eV": {"clean": 4.1, "with_it": 3.12}, "d_band_centre_of_the_bonded_atoms_when_clean_eV": -3.42, "largest_move_of_a_slab_atom_Å": 0.52, "wavenumbers_cm-1": "81i 29 35 41 56 66 70 78 80 88 95 106 128 133 158 177 182 209 227 231 232 240 260 264 273 280 302 303 378 394 407 440 467 498 510 545 567 670 796 820 862 900 901 914 923 929 942 1000 1008 1043 1067 1069 1108 1110 1113 1122 1147 1148 1158 1220 1236 1293 1306 1312 1339 1345 1347 1353 1365 1368 1377 1395 1400 1409 1418 1423 1427 1429 1432 1433 1434 1443 1446 1448 1452 1454 1458 1485 2801 2806 2861 2864 2866 2878 2922 2932 2933 2938 2942 2954 2962 2996 3000 3002 3006 3009 3011 3018 3024 3035 3062", "structure_Å": "Al1 0.00 0.00 2.03; C2 -1.09 -0.09 5.71; H3 -1.68 0.79 6.00; H4 -0.23 -0.18 6.38; H5 -1.73 -0.97 5.85; C6 -0.66 0.00 4.28; N7 -1.36 0.53 3.27; C8 -2.65 1.22 3.29; H9 -2.89 1.37 2.22; C10 -3.79 0.39 3.88; H11 -4.75 0.86 3.63; H12 -3.73 0.30 4.97; H13 -3.79 -0.62 3.44; C14 -2.55 2.62 3.91; H15 -2.34 2.59 4.99; H16 -3.51 3.16 3.78; H17 -1.77 3.21 3.41; N18 0.52 -0.47 3.83; C19 1.38 -1.41 4.54; H20 1.52 -1.04 5.58; C21 2.75 -1.45 3.87; H22 3.42 -2.15 4.40; H23 3.22 -0.46 3.85; H24 2.65 -1.81 2.83; C25 0.76 -2.81 4.59; H26 -0.23 -2.80 5.07; H27 0.64 -3.19 3.56; H28 1.41 -3.50 5.14; C29 2.94 2.19 2.74; H30 2.76 1.85 3.78; H31 3.78 2.92 2.78; H32 3.28 1.32 2.16; N33 1.74 2.76 2.16; C34 1.22 3.82 3.00; H35 0.98 3.45 4.02; H36 0.30 4.25 2.56; H37 1.95 4.66 3.13; Cu(s) 0.62 0.40 -0.16; Al(s) -1.30 1.91 -0.12; Al(s) -0.19 -2.05 0.20; Al(s) 1.40 2.78 0.33"}}, "notes": ["Whatever has over nine atoms other than H is in a wider cell than the rest. Each energy is taken against its own cell's clean slab."], "run_times": ["a search for a fragment's poses with the learned potential PET-MAD (175 atoms): 1,536 s on 16 vCPUs (AMD EPYC).", "a search for a step's saddles with the learned potential PET-MAD (175 atoms): 3,877 s on 16 vCPUs (Intel Xeon).", "rev-vdW-DF2 search for a saddle and its ends in our DFT code, with the learned potential PET-MAD choosing the steps (175 atoms): 2,040 s on 16 vCPUs (Intel Xeon).", "rev-vdW-DF2 relaxation of a slab in our DFT code (138 atoms): 83 s on 16 vCPUs (AMD EPYC).", "rev-vdW-DF2 single point on a slab in our DFT code, with a search for lower electronic states, 3 runs (138 to 175 atoms): 58 to 1,778 s each on 16 vCPUs (AMD EPYC, Intel Xeon).", "r²SCAN+rVV10 single point on a slab in our DFT code, with a search for lower electronic states, 2 runs (138 to 175 atoms): 311 to 857 s each on 16 vCPUs (AMD EPYC, Intel Xeon).", "optB88-vdW single point on a slab in our DFT code, with a search for lower electronic states, 2 runs (138 to 175 atoms): 150 to 238 s each on 16 vCPUs (AMD EPYC, Intel Xeon).", "RPBE single point on a slab in our DFT code, with a search for lower electronic states, 2 runs (138 to 175 atoms): 166 to 168 s each on 16 vCPUs (Intel Xeon).", "searches for saddles and their ends with a learned potential, and not DFT (175 atoms): 31 s on one shared H100.", "rev-vdW-DF2 force constants of an adsorbate by finite differences in our DFT code, 7 runs (175 atoms): 958 to 3,787 s each on 16 vCPUs (AMD EPYC, Intel Xeon)."]}